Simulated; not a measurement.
{"step": "N2H4* → 2 NH2*", "covered_by": "hfac*, 2 in the cell, or 1.3 a nm²", "abbreviations": {"hfac": "hexafluoroacetylacetonate, C5HO2F6"}, "face": "Ru(0001)", "about": "Part of a network of reactions for the thermal atomic layer deposition of Ru on itself. The slab was cut from the crystal at rev-vdW-DF2's lattice (a = 2.711, c = 4.276 Å), and is 6.4 Å thick, with its lowest 50% of atoms held. In rev-vdW-DF2's tests of this slab with Cl, CO and an adatom, a finer k-mesh than the energies' moved an energy of adsorption by up to 0.01 eV (0.5%), a wider cell (where the site was the same) by 0.01 eV (0.6%), and more held layers by 0.07 eV (3.3%), where the percentages are of those energies' mean size.", "method": "Plane-wave PAW DFT in our DFT code. rev-vdW-DF2 made the structures and vibrations, from starts that learned potentials proposed, and r²SCAN+rVV10, optB88-vdW and RPBE are single points on those structures. optB88-vdW is close kin to rev-vdW-DF2, so their agreement shows little. RPBE has no dispersion, so it binds large fragments too weakly, to the slab and to each other. A star marks what is adsorbed. Energies are electronic, with no zero-point energy unless they say so. PET-MAD ran with D3 dispersion. The slab is Ru100, with its lowest 50 atoms held, in a cell of 1.59 nm² by 25 Å, with a dipole correction. Its k-mesh is 2×2 shifted for structures and 3×3 shifted for energies, which are extrapolated from a Gaussian smearing of 0.2 eV. Each energy had a search for lower electronic states. rev-vdW-DF2's also tested for a magnet, and the other methods have spin only where it found one. In a bond or a structure the slab's atoms are marked (s) and the layer's (l), and z is from the slab's highest atom under the layer alone. Atoms count as bonded within 1.22 times the sum of their covalent radii plus 0.1 Å, and hollows of different stacking aren't told apart. Wavenumbers are with the slab held still, so by the reduced mass the stretch of a bond to one of its atoms is too low, by up to about half where that atom is much the lighter. The layer is held still too, so the stretch of a heavy atom's bond to one of its light atoms can be several times too low. The layer's copies are spectators, and whatever the equation names is added to them. Every structure has that same count, which stay whole on the slab but are arranged anew, and its energy is taken against the layer alone, as its own search arranged it, which needn't be the lowest way. What is added can squeeze the spectators into the rest of a small cell, which can cost more than on a wide face at this coverage. Only a metal atom that is added, bare or in a complex, may bond to spectators, and not if one of its ligands is their like. Any other bond to one counts as another species, and so as another step. Whether such a layer would form, or last at a process's temperature, isn't tested here. Each reactant and product is at its lowest found, in a cell of its own with the whole layer.", "the_layer_alone_in_rev-vdW-DF2": {"copies_by_their_bonds": {"C to 1 Ru (×2); C to 2 Ru; O to 2 Ru (×2)": 2}}, "search": "The learned potential PET-MAD began 18 scans and 40 guesses with the bonds half made, tried tops in 64 further arrangements of the spectators, and refined the lowest. DFT tried 3 of its lowest paths, and a lower one may exist. Moves between sites, of the spectators too, are taken to be faster than the step.", "known_errors": ["Against 15 barriers of small molecules on Ru, Rh, Ir and NiAl, derived from measurements (three are those of functionals that match molecular beams, one of them RPBE), the mean absolute error was 0.41 eV (46% of the mean size) in rev-vdW-DF2, 0.50 (55%) in r²SCAN+rVV10, 0.35 (39%) in optB88-vdW and 0.16 (18%) in RPBE. On average rev-vdW-DF2 put the 7 from the gas 0.56 eV (77%) too low, the 5 splittings on the surface 0.29 eV (31%) too low and the 3 recombinations 0.28 eV (22%) too high. In rev-vdW-DF2, 29 differences between them of over 0.2 eV (0.87 on average) were 58% off, and 86% had the right sign. So rev-vdW-DF2 missed our pass mark (0.2 eV and 25%, with differences under 50% off and 85% right in sign). RPBE met it. Trends between faces are barely tested. No measured case had a halogen, a precursor or a large ligand, or was on Mo or a silicide.", "That check is of clean faces. Among spectators only two values were checked, water's binding among O on Ru and CO's barrier to burning among O on Rh (with 0.44 of a layer, against the measured 0.5), and the mean absolute error was 0.18 eV (20% of the mean size) in rev-vdW-DF2, 0.33 (37%) in r²SCAN+rVV10, 0.18 (21%) in optB88-vdW and 0.27 (30%) in RPBE. These are too few for a pass.", "A lower arrangement may exist. A fragment that is no step's reactant has seldom had such a start.", "Of 161 random states and tops on covered faces, a search twice as long from another seed found one lower by over 0.1 eV for 29 (18%), by 1.12 eV at most, and only a higher one for 25. It found one for 1 of the 2 that had none.", "In 14 random cases with no spin in the narrower cells, VASP's r²SCAN+rVV10 gave the saddles' heights over their two ends within 0.008 eV of this program's on average (1.0% of their mean size), and 0.04 eV at worst."], "outcome": "The top is a saddle that was converged on DFT's forces, with a negative curvature along its mode. DFT relaxations from its two sides gave the structures before and after it. Those could stop at 0.05 eV/Å, so either may be a shelf and no true minimum.", "top_above_the_reactants_eV": {"covered": {"rev-vdW-DF2": 0.62, "r²SCAN+rVV10": 0.72, "optB88-vdW": 0.53, "RPBE": 0.58, "range": "0.19 eV, 31% of their mean size (0.19 eV without RPBE)"}, "clean": {"rev-vdW-DF2": 0.31, "r²SCAN+rVV10": 0.4, "optB88-vdW": 0.26, "RPBE": 0.29}}, "top_above_the_free_molecule_eV": {"covered": {"rev-vdW-DF2": -1.88, "r²SCAN+rVV10": -1.94, "optB88-vdW": -1.93, "RPBE": -0.78, "range": "1.16 eV, 71% of their mean size (0.06 eV without RPBE)", "signs": "agree"}, "clean": {"rev-vdW-DF2": -1.43, "r²SCAN+rVV10": -1.51, "optB88-vdW": -1.41, "RPBE": -0.49}}, "top_above_the_products_eV": {"covered": {"rev-vdW-DF2": 1.62, "r²SCAN+rVV10": 1.82, "optB88-vdW": 1.56, "RPBE": 1.5, "range": "0.32 eV, 20% of their mean size (0.26 eV without RPBE)"}, "clean": {"rev-vdW-DF2": 1.96, "r²SCAN+rVV10": 2.16, "optB88-vdW": 1.94, "RPBE": 1.89}}, "reaction_energy_eV": {"covered": {"rev-vdW-DF2": -1.0, "r²SCAN+rVV10": -1.11, "optB88-vdW": -1.03, "RPBE": -0.92, "range": "0.19 eV, 19% of their mean size (0.11 eV without RPBE)", "signs": "agree"}, "clean": {"rev-vdW-DF2": -1.65, "r²SCAN+rVV10": -1.76, "optB88-vdW": -1.67, "RPBE": -1.59}}, "rise_of_the_top_from_the_clean_face_eV": {"rev-vdW-DF2": -0.45, "r²SCAN+rVV10": -0.43, "optB88-vdW": -0.52, "RPBE": -0.29, "range": "0.23 eV, 54% of their mean size (0.09 eV without RPBE)", "signs": "agree"}, "rates": {"about": "By transition-state theory, at kT/h over the highest in free energy of the top and the two sides, with no tunnelling, diffusion or count of equivalent paths. Where two fragments meet, a constant is per site, and is to be multiplied by both coverages. The adsorbate's atoms vibrate harmonically on a rigid slab, with imaginary modes and those under 50 cm⁻¹ raised to that, which understates the entropy of what is loosely bound. They leave out the layer's own vibrations and the entropy of its arrangements.", "°C": [200, 300, 400], "forward": {"rev-vdW-DF2_zero_point_change_to_the_top_eV": -0.13, "rev-vdW-DF2_prefactor_over_the_top_at_300_°C_per_s": "1.3e+13", "log10_rate_constant_per_s": {"rev-vdW-DF2": [7.8, 8.8, 9.5], "r²SCAN+rVV10": [6.7, 7.9, 8.8], "optB88-vdW": [8.7, 9.6, 10.2], "RPBE": [8.2, 9.2, 9.8], "range": [2.0, 1.7, 1.4], "range_without_RPBE": [2.0, 1.7, 1.4]}}, "backward": {"rev-vdW-DF2_zero_point_change_to_the_top_eV": -0.02, "rev-vdW-DF2_prefactor_over_the_top_at_300_°C_per_s": "8.7e+12", "log10_rate_constant_per_s": {"rev-vdW-DF2": [-4.2, -1.2, 1.0], "r²SCAN+rVV10": [-6.3, -2.9, -0.6], "optB88-vdW": [-3.6, -0.7, 1.4], "RPBE": [-2.9, -0.1, 1.9], "range": [3.4, 2.8, 2.5], "range_without_RPBE": [2.7, 2.2, 2.0]}}, "from_the_gas": {"about": "Of an ideal gas that is trapped at every collision, and then either leaves or takes this step, on 15 sites a nm². It assumes a free way to where the path begins, which may be a ready hole in the layer, so the real chance may be orders of magnitude lower.", "collisions_per_site_and_s_at_10_Pa": [14000.0, 13000.0, 12000.0], "log10_chance_per_collision_if_the_way_in_is_free": {"rev-vdW-DF2": [0.0, 0.0, 0.0], "r²SCAN+rVV10": [0.0, 0.0, 0.0], "optB88-vdW": [0.0, 0.0, 0.0], "RPBE": [0.0, 0.0, 0.0], "range": [0.0, 0.0, 0.0], "range_without_RPBE": [0.0, 0.0, 0.0]}}}, "in_rev-vdW-DF2": {"apart": {"N2H4*": "N to 1 Ru (×2)", "NH2*": "N to 2 Ru"}, "along_the_path": {"before": {"eV_against_the_top_on_the_structures_mesh": -0.52, "parting_N1–N4_Å": 1.48, "bonded": "N to 1 Ru (×2)"}, "top": {"eV_against_the_top_on_the_structures_mesh": 0.0, "parting_N1–N4_Å": 2.0, "bonded": "N to 1 Ru (×2)"}, "after": {"eV_against_the_top_on_the_structures_mesh": -1.78, "parting_N1–N4_Å": 4.81, "bonded": "N to 2 Ru (×2)"}}, "at_the_top": {"bonds_to_the_slab_Å": {"N1–Ru(s)": [2.01], "N4–Ru(s)": [2.01]}, "own_bonds_Å": {"N1–H2": 1.03, "N1–H3": 1.03, "N4–H5": 1.03, "N4–H6": 1.02}, "bader_charge_e": -0.04, "bader_charges_e": {"N1": -0.83, "H2": 0.4, "H3": 0.42, "N4": -0.83, "H5": 0.42, "H6": 0.38}, "work_function_eV": {"the_layer_alone": 5.59, "with_it": 5.23}, "wavenumbers_cm-1": "335i 181 185 223 463 469 573 624 742 762 811 866 1422 1462 3305 3311 3424 3443", "to_the_nearest_spectators_Å": ["H5–O(l) 2.12", "H2–O(l) 2.44"], "structure_Å": "N1 0.00 0.00 1.93; H2 0.48 0.69 2.52; H3 -0.80 -0.42 2.42; N4 1.14 -1.65 1.94; H5 0.47 -2.23 2.46; H6 1.93 -1.35 2.52; Ru(s) -0.09 0.31 -0.06; Ru(s) 1.28 -1.95 -0.04; O(l) -1.57 -2.37 1.90; O(l) -0.05 2.91 1.66"}}, "notes": ["Some of the clean face's values are from a cell of another width."], "doubts": ["The barrier to getting through the layer from the gas has no estimate here, and may be what limits this step."], "run_times": ["a search for a fragment's layers with the learned potential PET-MAD (212 atoms): 6,185 s on 16 vCPUs (AMD EPYC).", "anneals by molecular dynamics, and relaxations with a learned potential, and not DFT (128 atoms): 89 s on one shared H100.", "relaxations with a learned potential, and not DFT (128 atoms): 2 s on one shared H100.", "rev-vdW-DF2 relaxation of a slab in our DFT code, 4 runs (128 atoms): 179 to 399 s each on 16 vCPUs (AMD EPYC, Intel Xeon).", "a run of our DFT code that needed more memory (128 atoms): 363 s on 16 vCPUs (AMD EPYC).", "rev-vdW-DF2 single point on a slab in our DFT code, with a search for lower electronic states (128 atoms): 447 s on 32 vCPUs (AMD EPYC).", "a search for a fragment's poses with the learned potential PET-MAD (106 atoms): 143 s on 16 vCPUs (AMD EPYC).", "a search for a step's saddles with the learned potential PET-MAD, 2 runs (106 to 134 atoms): 2,156 to 2,220 s each on 16 vCPUs (AMD EPYC, Intel Xeon).", "a search for a fragment's poses among spectators with the learned potential PET-MAD (134 atoms): 667 s on 16 vCPUs (Intel Xeon).", "rev-vdW-DF2 search for a saddle and its ends in our DFT code, with the learned potential PET-MAD choosing the steps (134 atoms): 3,772 s on 16 vCPUs (Intel Xeon).", "rev-vdW-DF2 single point on a slab in our DFT code, with a search for lower electronic states, 3 runs (128 to 134 atoms): 69 to 893 s each on 16 vCPUs (AMD EPYC).", "r²SCAN+rVV10 single point on a slab in our DFT code, with a search for lower electronic states, 2 runs (128 to 134 atoms): 563 to 574 s each on 16 vCPUs (Intel Xeon).", "optB88-vdW single point on a slab in our DFT code, with a search for lower electronic states, 2 runs (128 to 134 atoms): 141 s each on 16 vCPUs (AMD EPYC).", "RPBE single point on a slab in our DFT code, with a search for lower electronic states, 2 runs (128 to 134 atoms): 119 to 243 s each on 16 vCPUs (AMD EPYC, Intel Xeon).", "rev-vdW-DF2 force constants of an adsorbate by finite differences in our DFT code (134 atoms): 2,088 s on 16 vCPUs (Intel Xeon)."]}